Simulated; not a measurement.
{"series": "The residual resistivity of metals with In on sites of the host, about 6 for each 100 of all the crystal's sites", "what_changes": "the host", "about": "These values are gathered from the members' own records, and the series may have further members that aren't given here. A pair of members is compared in the methods that have both. The methods disagree on it if two put it in opposite orders, each by more than any stated margin, and it's otherwise too close to tell if one is within that margin. Signs are counted likewise. A percentage is null where the mean size is within the margin. Agreement between methods doesn't show that they're right.", "quantities": [{"quantity": "the residual resistivity, in µΩ·cm", "methods_and_checks": ["The Kubo–Greenwood formula on plane-wave DFT in VASP, with our own extrapolation from an added scattering rate η to none, in three random supercells of about 200 sites, with their atoms at rest after relaxations by a learned potential and then PBEsol. The cells' scatter leaves a value unsure by several per cent or more, in all the methods alike, so close members' order is unsure. We didn't calculate whether a crystal would hold so much disorder. We compared about 680 of our results with about 3 defects for each 100 sites, in PBEsol, with the dilute limit by another method and program, which they needn't match exactly. In hosts with ample carriers, about 530 defects with no spin gave a median of 0.99 times that limit, with four fifths between 0.78 and 1.22 times, and all between 0.3 and 2.5. Another 70 weak scatterers, whose limit is under 5 µΩ·cm, gave 0.8 to 2.3 times, and 34 that were run with spin 0.2 to 1.9. In semimetals and other hosts with few carriers, 46 gave 0.1 to 3.3 times. That leaves out the cases that we call unresolved and ten whose guests lay in another place, and no larger amount was compared. The functionals share these errors, so their spread is no bound on them. This method narrowly passed its lab check on crystals. r²SCAN (or PBEsol, for three with moments) was off by a factor of 1.32 on average, where our limit for passing is 1.35, against the measured residual resistivities of 21 crystals with 2 to 26% of vacancies or solutes. It gave 0.6 to 1.3 times the measured value, but 3.5 times for one nitride whose perfect crystal is unstable. It put in the right order all ten pairs that differ only in amount, and whose measured values differ by over 20%. None had interstitials or exchanged atoms, and none was of NiAl, TiN, Ru, Mo, Rh or Ir."], "members": [{"member": "Cu (fcc), with 5.8 for each 100 of all its sites", "r²SCAN": 3.9, "PBEsol": 3.7, "LDA": 3.7}, {"member": "Al (fcc), with 5.8 for each 100 of all its sites", "r²SCAN": 1.5, "PBEsol": 1.4, "LDA": 1.4}], "agreement": {"margin": 2.0, "all methods": {"on_each_member's_sign": {"agree": 1, "disagree": 0, "too_close_to_tell": 1}, "on_each_pair's_order": {"agree": 1, "disagree": 0}}, "PBEsol against r²SCAN": {"on_each_member's_sign": {"agree": 1, "disagree": 0, "too_close_to_tell": 1}, "on_each_pair's_order": {"agree": 1, "disagree": 0}, "mean_difference": -0.15, "mean_absolute_difference_as_percent_of_the_mean_size": 5.6, "mean_absolute_difference_in_changes_between_members_as_percent_of_their_mean_size": 4.2}, "LDA against r²SCAN": {"on_each_member's_sign": {"agree": 1, "disagree": 0, "too_close_to_tell": 1}, "on_each_pair's_order": {"agree": 1, "disagree": 0}, "mean_difference": -0.15, "mean_absolute_difference_as_percent_of_the_mean_size": 5.6, "mean_absolute_difference_in_changes_between_members_as_percent_of_their_mean_size": 4.2}}}]}